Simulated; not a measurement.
{"formula": "LaPd2F11", "space_group": "I4/mcm", "property": "lattice thermal conductivity", "of": {"temperature_K": 300}, "method": {"name": "harmonic phonons by finite displacements in r²SCAN", "program": "Our DFT code for the forces and phonopy 4.13 for the interpolation, with our own scripts for the force constants and sums", "known_error": "In our tests of r²SCAN, 11 of 136 crystals with a measured structure had an imaginary mode, and in 7 crystals whose lowest mode was at 20i to 73i cm⁻¹, VASP's lay within 9 cm⁻¹ of it."}, "notes": ["Wavevectors q are in the reciprocal axes of the conventional cell.", "The remaining notes are on the crystal's structure and ground state.", "In our tests on compounds of Rh, Ir, Pd, Pt or Au with oxygen or a halogen, the gap in r²SCAN was typically 30 to 50% narrower than HSE06's, which may itself be too wide."], "caution": "Some of these results are doubtful; see the notes after them.", "structure": {"cell": {"a": 8.854, "c": 10.562}, "sites": [["La", "4a", 0, 0, 0.25], ["Pd", "8h", 0.1615, 0.6615, 0], ["F", "4d", 0, 0.5, 0], ["F", "8h", 0.3082, 0.8082, 0], ["F", "32m", 0.0589, 0.2257, 0.3708]], "relaxed_in": "r²SCAN", "starting_structure": "a calculated one from the Alexandria database"}, "values": {"conductivity_W_per_m_K": null}, "ground_state": {"method": "r²SCAN", "program": "our DFT code", "energy_above_hull_meV_per_atom": 29, "magnetic_order": "none"}, "notes_on_the_results": {"notes": ["No conductivity was calculated, since the Boltzmann equation needs every phonon to be real.", "There are imaginary modes at 4 of the 4 wavevectors that were calculated. The lowest calculated mode is 63i cm⁻¹ at the zone-boundary point q = (0, 0, 1). It has 98% of its kinetic energy on F, and moves the atoms mostly along c. F moves furthest. So the crystal would distort at 0 K, unless zero-point motion prevents it. Heat can make such a structure stable, which harmonic phonons can't show."]}, "run_times": {"this_property": ["Our DFT code, r²SCAN single point (28 atoms, 4×4×4 k-mesh): 42 s on 4 vCPUs (Intel Xeon).", "Our DFT code, r²SCAN single point, 55 runs: from 13 s (28 atoms, 4×4×4 k-mesh) to 2.1 min (56 atoms, 32 k-points) on 16 vCPUs, summing to 48 min.", "Our DFT code, r²SCAN DFPT permittivity and Born charges with their ground state (28 atoms, 45 k-points, further k-points of its own for the field's response): 2.0 min on 16 vCPUs (Intel Xeon).", "phonopy, phonon spectrum and thermal properties from given force constants (28 atoms): 22 s on 4 vCPUs (Intel Xeon).", "phonopy, phonon density of states from given force constants (28 atoms): 8 s on 4 vCPUs (Intel Xeon).", "Together these used 13 vCPU-hours."]}}